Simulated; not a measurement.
{"formula": "Cs2ThF6", "space_group": "Immm", "property": "spin–orbit splittings at the band edges", "method": {"name": "r²SCAN with spin–orbit coupling", "program": "dft", "known_error": "In our tests on 11 semiconductors with no atom heavier than tellurium, r²SCAN's split-off energies were typically 5% under the measured ones (in Carrier and Wei, arXiv:cond-mat/0403409), while its gaps are usually too narrow, and its spin splittings have had only one test against measurement (Sakano et al., arXiv:1205.3005)."}, "notes": ["The bands, and so the gap, were made self-consistent with spin–orbit coupling, with no atom moved.", "The crystal has an inversion, which with time reversal keeps every level twofold, so no band's spins are split.", "Coordinates of k are in the reciprocal axes of the conventional cell.", "The remaining notes are on the crystal's structure and ground state.", "The gap of a halide in r²SCAN is typically 25 to 35% too narrow, by our tests.", "With spin–orbit coupling a gap in r²SCAN is usually too narrow, so it needn't be nearer the real one than the gap without."], "values": {"r²SCAN_gap_without_the_coupling_eV": 7.28, "r²SCAN_gap_with_the_coupling_eV": 7.16, "valence_top_at": "near k = (0.5, 0, 0)", "conduction_bottom_at": "Γ", "valence_spin_splitting_meV": 0, "valence_spin_splitting_coefficient_α_eV_Å": 0, "conduction_spin_splitting_meV": 0, "conduction_spin_splitting_coefficient_α_eV_Å": 0}, "structure": {"cell": {"a": 4.213, "b": 6.904, "c": 13.475}, "sites": [["Cs", "4i", 0, 0, 0.3332], ["Th", "2a", 0, 0, 0], ["F", "4h", 0, 0.3194, 0.5], ["F", "8l", 0, 0.2028, 0.1324]], "relaxed_in": "r²SCAN", "starting_structure": "a calculated one, made by putting other elements into a structure from the Materials Project or the Crystallography Open Database and relaxing it with the learned potential PET-OMat"}, "ground_state": {"method": "r²SCAN", "program": "dft", "energy_above_hull_meV_per_atom": 18, "magnetic_order": "none"}, "notes_on_the_results": {"notes": ["Without the coupling, the valence edge at the zone-boundary point k = (0.5, 0, 0.5) has three levels within 244 meV. With it, the second pair of levels there lies 124 meV lower than the first, and the third 370 meV lower. The closest fit to one threefold level has a split-off energy of 233 meV. That doesn't count as a value, since without the coupling another level lies only 96 meV beyond them, and may be among those pairs.", "Without the coupling, the conduction edge isn't a threefold level that lies clear of the other bands, so it gets no split-off energy.", "The remaining notes are on the crystal's structure and ground state.", "The crystal lies 18 meV per atom above another structure of this formula, one built by analogy with a form of Rb₂ThF₆, in space group P-62m."]}, "run_times": {"this_property": ["r²SCAN+SOC single point with band energies (9 atoms, 48 k-points, with a search for the band edges over many further k-points): 12 s on 16 vCPUs (AMD EPYC)."]}}